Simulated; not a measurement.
{"formula": "Zr4RhPd", "space_group": "P4/mcc", "property": "electric field gradients and quadrupole couplings", "method": {"name": "r²SCAN", "program": "our DFT code", "known_error": "In our tests on 74 crystals, 83 quadrupole couplings of various elements lay typically 10% from the measured ones, and within 25% four times in five, though small ones can be far off."}, "notes": ["The gradients are for atoms at rest. Vzz is the tensor's principal value of largest size. A coupling is the size of eQVzz/h, for the isotope's tabulated quadrupole moment Q (Stone, IAEA, INDC(NDS)-0833, 2021).", "The gradient at Pd is what is left of large parts that cancel. In our repeats of gradients over 0.3 × 10²¹ V/m² that passed our other checks, our DFT code's and VASP's sizes differed by over a quarter at 3 of 36 sites of Pd and 12 of 55 of Pt."], "caution": "Some of these results are doubtful; see the notes after them.", "structure": {"cell": {"a": 6.591, "c": 5.521}, "sites": [["Zr", "8m", 0.1567, 0.3334, 0], ["Rh", "2a", 0, 0, 0.25], ["Pd", "2c", 0.5, 0.5, 0.25]], "relaxed_in": "r²SCAN", "starting_structure": "a calculated one from the Alexandria database"}, "values": {"sites": {"Zr": {"Vzz_1e21_V_per_m2": 7.56, "asymmetry": 0.86, "isotope": "91Zr", "quadrupole_coupling_size_MHz": 32.2, "highest_NQR_line_MHz": 8.7}, "Rh": {"Vzz_1e21_V_per_m2": -8.83, "asymmetry": 0.0}, "Pd": {"Vzz_1e21_V_per_m2": -4.98, "asymmetry": 0.0, "Vzz_axis": "along c (towards a neighbouring Pd)", "isotope": "105Pd", "quadrupole_coupling_size_MHz": 79.5, "highest_NQR_line_MHz": 23.9}}}, "ground_state": {"method": "r²SCAN", "program": "our DFT code", "energy_above_hull_meV_per_atom": 10, "magnetic_order": "none"}, "notes_on_the_results": {"notes": ["By Löwdin's projections, Pd's d orbitals hold 9.21 electrons, and dxy + dx²−y² − (dxz + dyz)/2 − dz² is +0.04, with z along the axis of Vzz. These counts move charge from anions to cations, so they compare only between sites with like neighbours, and to about 0.03 electron. A positive imbalance makes Vzz more positive, but uneven p orbitals, which aren't counted, often outweigh it.", "At Zr and Rh, a coarser mesh of k-points may change the gradient by up to a quarter, or by 0.04 × 10²¹ V/m² where it is small.", "Where the asymmetry is near 1, Vzz's sign and axis say little.", "The remaining notes are on the crystal's structure and ground state.", "The crystal lies 10 meV per atom above another structure of this formula, one from OQMD in space group Cmmm."]}, "run_times": {"this_property": ["Our DFT code, r²SCAN single point with electric field gradients (12 atoms, 768 k-points): 13 s on 16 vCPUs (Intel Xeon).", "Our DFT code, r²SCAN single point with electric field gradients (12 atoms, 360 k-points): 32 s on 4 vCPUs (Intel Xeon).", "Our DFT code, r²SCAN single point (12 atoms, 360 k-points): 45 s on 4 vCPUs (Intel Xeon).", "Together these used 8.6 vCPU-minutes."]}}